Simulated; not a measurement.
{"property": "adsorption energy", "adsorbate": "CF", "adsorbate_name": "carbon monofluoride", "adsorbate_formula": "CF", "surface": "bare monoclinic ZrO₂(-111)", "series": ["Adsorption of CFx on bare monoclinic ZrO₂(-111), changing the number of F", "Adsorption of CF on bare oxides, changing the oxide"], "definition": "The energy of the slab with one adsorbate, less those of the relaxed clean slab and the free adsorbate, so that a negative one means binding. It has no zero-point, thermal or spin–orbit term.", "method": "Plane-wave PAW DFT, with a dipole correction and Gaussian smearing of 0.01 eV, extrapolated to none. r²SCAN+rVV10 relaxed the slabs at a cutoff of 570 eV with the Γ point. rev-vdW-DF2, RPBE-D3, HSE06-D3 and ωB97M-V are self-consistent single points on those structures, at 510 eV (570 for ωB97M-V). D3 is the dftd3 library's, with zero damping for RPBE and Becke–Johnson damping for HSE06. The free adsorbate is in a box, at Γ. The DFT code's cutoffs are the middle of a smooth edge, and its single points have its search for lower electronic states. Its runs with the adsorbate are spin-polarised, with the total moment held.", "slab": "The slab was cut from the bulk crystal, with 3 trilayers, of which the lowest is held. Its back is bare and relaxed. Its cell has 72 O and 36 Zr, and one adsorbate on one side, which is 0.75 per nm².", "search": "The learned potential PET-MAD with D3 proposed poses from 80 starts and 24 further moves, and a second search proposed other sites for a product. DFT took a few steps in 12 trials, and went on to relax 4. The search was for the whole molecule, and didn't look for its reactions, whose products may lie much lower. Starts were put in contact, so a barrier may lie between the gas and a structure here.", "known_errors": "Against 25 measured energies of small molecules on bare MgO, TiO₂ and ZnO, r²SCAN+rVV10 passed our check. It missed them by 0.12 eV on average (20% of their mean), always binding too strongly, and changes between like cases by 0.08 eV (23%). The other methods' errors in the energies were 9% in rev-vdW-DF2, 17% in RPBE-D3, 24% in HSE06-D3 and 19% in ωB97M-V. None of those adsorbates had F, so this case counts as unchecked. In 76 adsorptions of molecules on silicon and, less often, its oxide and nitride, mostly weak ones, the mean differences from our values corrected to CCSD(T) were 8% (0.05 eV) for r²SCAN+rVV10, 10% for rev-vdW-DF2, 12% for ωB97M-V, 15% for RPBE-D3 and 17% for HSE06-D3. In 70 random cases, two searches that were at least as thorough as this one differed by over 0.05 eV in five (by up to 1.2 eV, or about 50%), and in a sixth only one of them found a minimum with the molecule whole. So a lower structure is missed in a few per cent or more. In 25 cases, 1.3 to 2 times the area moved the energy by 0.02 eV on average (1%), and 0.19 at most. In 27 cases on nine crystalline faces, a slab half as thick again moved it by 0.01 eV on average (1%) and 0.08 at most, but on rutile TiO₂(110) the thickness moved it by up to 0.3 eV (12%).", "adsorption_energy_eV": {"r²SCAN+rVV10": -2.62, "rev-vdW-DF2": -2.51, "RPBE-D3": -2.29, "HSE06-D3": -2.71, "ωB97M-V": -2.29}, "agreement": "The 5 functionals agree on the sign. They span 0.42 eV, or 16% of r²SCAN+rVV10's value.", "lower_product_from_another_start": {"about": "So in r²SCAN+rVV10 the whole adsorbate is at best metastable. The barrier to this wasn't calculated and may be high, and other products may lie lower.", "binding": "It is split into C (bonded to the surface's O and Zr) and F (bonded to the surface's Zr). Within the adsorbate 1 C–F bond opened. Within the slab 1 Zr–O bond opened.", "energy_from_the_same_zero_eV": {"r²SCAN+rVV10": -4.04, "rev-vdW-DF2": -3.85, "RPBE-D3": -3.55, "HSE06-D3": -3.88, "ωB97M-V": -3.88}}, "in_r²SCAN+rVV10": {"geometry": {"about": "A bond here is a distance within 0.4 Å of the sum of two covalent radii, or 0.3 Å with H.", "binding": "Its C is bonded to 1 O and 1 Zr of the surface. Within the slab 1 Zr–O bond opened.", "bonds_to_the_surface": {"adsorbate C to surface Zr (which had bonds to 6 O)": {"ang": [2.27], "bond_index_ICOBI": [0.78]}, "adsorbate C to surface O (which had bonds to 3 Zr)": {"ang": [1.37], "bond_index_ICOBI": [1.11]}}, "height_of_its_lowest_C_over_the_outermost_O_ang": 0.39, "its_most_changed_bonds_free_and_adsorbed_ang": {"C–F": [[1.275, 1.352]]}, "largest_move_in_the_slab_but_for_H_ang": {"O": 0.87}, "shortest_distance_to_its_periodic_images_ang": 11.66}, "parts_of_the_energy_eV": {"straining_the_slab": 1.39, "straining_the_adsorbate": 0.11, "joining_the_two_in_those_shapes": -4.12}, "rVV10's_term_within_the_whole_eV": -0.13, "bader_charges_e": {"net_on_the_adsorbate's_atoms": 0.03, "at_its_closest_bonds_before_and_after": {"surface Zr (which had bonds to 6 O)": [2.65, 2.54], "adsorbate C": [0.68, 0.71], "surface O (which had bonds to 3 Zr)": [-1.36, -1.31]}}, "dipole_of_the_free_adsorbate_debye": 0.84, "shift_of_the_vacuum_level_on_adsorption_eV": 0.33, "moments_muB": {"free_adsorbate": 1.0, "clean_slab": 0.0, "slab_with_the_adsorbate": 1.0, "of_which_on_the_adsorbate_by_hirshfeld": 0.59, "largest_on_an_atom_of_the_slab": {"Zr": 0.14}}, "vibrations": {"about": "Harmonic and unscaled. The slab is fixed but for atoms bonded to the adsorbate (unless 6.5 or more times as heavy as their partner), so some modes are partly the slab's. The zero-point change is with all of it fixed. The adsorbed list has only modes with over 12% of their kinetic energy on the adsorbate. Modes against the surface are rough, and those under 100 cm⁻¹ aren't listed.", "free_per_cm": [1294], "adsorbed_per_cm": [1153, 1035, 660, 350, 302, 270, 197, 145], "change_of_zero_point_energy_on_adsorption_eV": 0.1}, "other_relaxed_structures": [{"binding": "Its C is bonded to 1 O and 2 Zr of the surface. Within the slab 1 Zr–O bond opened.", "closest_bonds": ["adsorbate C to surface Zr (which had bonds to 7 O), 2.34 Å", "adsorbate C to surface O (which had bonds to 2 Zr), 1.27 Å"], "energy_from_the_same_zero_eV": -2.6}], "structure": {"about": "In Å, from the slab's nearest atom, with z along the outward normal.", "cell_ang": [[11.97, 0.0, 0.0], [-4.981, 11.115, 0.0], [0.0, 0.0, 26.0]], "adsorbate": ["C 0.51 -1.21 0.38", "F 0.89 -1.14 1.68"], "nearest_atoms_of_the_slab": ["O 0.00 0.00 0.00", "Zr 0.99 -2.88 -1.08", "O -1.01 -2.14 -1.85", "Zr -1.67 -0.16 -1.40", "O 3.02 0.40 -0.01", "O 2.99 -2.16 -1.16", "Zr 1.56 1.41 -0.90", "O -0.29 -4.40 -0.44", "O -0.33 1.35 -2.14", "O 2.44 0.52 -2.49"]}}, "orbital_levels_from_the_vacuum_eV": {"about": "A thin slab's edges differ from a thick crystal's, and may be those of either face. An empty level within 1.2 eV of the vacuum is left out.", "r²SCAN+rVV10": {"clean_slab_over_the_whole_zone": {"highest_filled": -6.85, "lowest_empty": -2.74}, "free_adsorbate": {"highest_filled": -5.08, "lowest_empty": -3.77}, "with_the_adsorbate_on_the_mesh": {"highest_filled": -4.4, "lowest_empty": -3.08, "shares_of_those_on_the_adsorbate": [0.59, 0.04]}}, "HSE06": {"clean_slab_over_the_whole_zone": {"highest_filled": -7.54, "lowest_empty": -2.34}, "free_adsorbate": {"highest_filled": -5.89, "lowest_empty": -3.22}, "with_the_adsorbate_on_the_mesh": {"highest_filled": -4.86, "lowest_empty": -2.72, "shares_of_those_on_the_adsorbate": [0.62, 0.03]}}}, "runs_below": "They are those on the slab with its adsorbate, and any that ran out of memory. The references' had like inputs, and are left out with their warnings. The first steps were stopped after six on purpose, which the DFT code can call a failure.", "run_times": ["search for poses with the learned potential PET-MAD-S 1.6.0 and D3 (110 atoms): 754 s on 16 vCPUs (AMD EPYC).", "r²SCAN+rVV10 first steps from several poses in the DFT code, 4 runs (110 atoms): 365 to 1,497 s each on 8 vCPUs (AMD EPYC, Intel Xeon).", "r²SCAN+rVV10 relaxation, 4 runs (110 atoms): 228 to 731 s each on 8 vCPUs (AMD EPYC, Intel Xeon).", "relaxations with a learned potential, and not DFT (110 atoms): 23 s on one shared H100.", "r²SCAN+rVV10 forces at displaced structures, for vibrations, in the DFT code (110 atoms): 1,261 s on 8 vCPUs (AMD EPYC).", "r²SCAN+rVV10 single point, 3 runs (110 atoms): 256 to 505 s each on 8 vCPUs (Intel Xeon).", "rev-vdW-DF2 and RPBE single points, 2 runs (110 atoms): 244 to 549 s each on 8 vCPUs (Intel Xeon).", "HSE06 single point, 2 runs (110 atoms): 868 to 1,352 s each on 8 vCPUs (AMD EPYC, Intel Xeon).", "run in the DFT code that needed more memory, 2 runs: 1,289 to 1,572 s each on 8 vCPUs (AMD EPYC).", "ωB97M-V single point, 2 runs (110 atoms): 1,818 to 1,845 s each on 16 vCPUs (AMD EPYC)."]}